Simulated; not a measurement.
{"material": "amorphous La₀.₇Be₀.₃O₁.₃₅ on SiGe", "family": "amorphous insulators on silicon, germanium and other cubic channels", "design": {"channel": "SiGe", "host": "La", "guest": "Be", "share": 0.3, "nitrogen": 0}, "what": "one periodic stack of amorphous La₀.₇Be₀.₃O₁.₃₅ and SiGe(001), with two interfaces", "formula": "Be15La34Ge44O82Si44", "method": "A stack is periodic, with two abrupt interfaces on SiGe(001), and has no native oxide, interlayer, hydrogen or fixed charge. The insulator has just enough extra anions to take the electrons of the faces' cut bonds. The channel is an unstrained, ordered cell of eight atoms, and not a random alloy. The insulator was melted and quenched between the faces by the learned potential PET-MAD, with every mass set to 25 u, under restraints that keep the channel whole, its back bonds free of anions, the anions apart and the film unpolarised. Then r²SCAN relaxed it for up to about eight steps at one k-point, with the channel's inner planes held, and lined up the two sides by the potentials at their atoms. The insulator's edges are medians over 6 cells of the glass alone, which PET-MAD quenched and r²SCAN relaxed. They are from PBE0 with 1/ε∞ of exact exchange, in one snapshot of PET-MAD's zero-point and 300 K vibrations. The channel's edges are HSE06's at r²SCAN's lattice, with the valence edge raised as spin–orbit coupling raises r²SCAN's. The code is our DFT code, but for the channel's lattice and spin–orbit shift and the glass's ε∞, which are VASP's.", "check_against_measurements": {"summary": "This method failed its check, against internal photoemission from one group on 12 channels and photoemission from seven groups on silicon. Between channels, a change in the insulator's conduction edge over the channel's valence edge was 0.68 eV off (root mean square), where 0.5 was allowed and predicting no change gives 0.70. A change of insulator was 0.69 eV off for electrons, against 0.64, and 0.87 for holes, against 0.92. Without silica, both were about twice as far off as predicting no change. Against internal photoemission, the conduction edges of insulators other than silica lay 0.5 eV too low on silicon, on average, and 0.5 eV too high on germanium. Barriers for holes were 0.7 eV too high on average, and Al₂O₃'s and HfO₂'s on silicon 0.9 to 2.3 eV too high. Nine of the alloy channels weren't compared, SiGe among them. The channel's gap, which the barrier for electrons subtracts, is unchecked, as are the density, the permittivity and the bonds.", "properties": {}}, "caveats": ["The potential feels no long-range field, and it sets where the ions near the interface end up, and so the interface's dipole. Melting eight pairs again in r²SCAN moved their mean barriers by up to 0.7 eV, and the standard errors leave that out.", "A stack has a gap if r²SCAN gives it over 0.3 eV at its one k-point. The others are averaged in, and the mean is unsound if they are the majority.", "By our own rule, a cell is partly crystallised if its cations' strongest Bragg peak is over half a perfect crystal's. Glassy ones have 0.15 to 0.4 of it, and some lie between.", "The hybrid's gaps of these glasses can miss those of real films by about 2 eV either way. Silica's is 9.9 eV against a measured 8.9 (Afanas'ev and Stesmans, 2000)."], "this_stack": {"electron_barrier_ev": 2.791, "hole_barrier_ev": 2.003, "r2scan_gap_at_one_k_point_ev": 1.168}, "mean_of_all_stacks": {"electron_barrier_ev": 2.443, "hole_barrier_ev": 2.351, "percent_with_a_gap": 100.0}, "partly_crystallised": false, "strongest_bragg_peak_of_the_cations": 0.178, "mean_atom_of_the_channel_faces": {"bonds_to_insulator_anions": 2.0, "bonds_to_insulator_cations": 0.0, "bonds_along_the_face": 0.0, "share_with_under_four_bonds": 0.0}, "largest_force_left_ev_angstrom": 0.107, "quench_ps": 13.8, "structure_from_learned_potential": {"lattice_angstrom": [[11.106, 0.0, 0.0], [0.0, 11.106, 0.0], [0.0, 0.0, 31.472]], "sites_fractional": [["Si", 0.0362, 0.0177, 0.4426], ["Ge", 0.2466, 0.2339, 0.439], ["Si", 0.9822, 0.4789, 0.4444], ["Ge", 0.2632, 0.7751, 0.4359], ["Si", 0.4891, 0.9808, 0.4389], ["Ge", 0.7748, 0.2691, 0.4436], ["Si", 0.5238, 0.5194, 0.44], ["Ge", 0.7386, 0.7304, 0.4378], ["Si", 0.1199, 0.3744, 0.3998], ["Ge", 0.3895, 0.1251, 0.3949], ["Si", 0.1216, 0.8822, 0.3934], ["Ge", 0.3848, 0.6265, 0.3968], ["Si", 0.6263, 0.3752, 0.3989], ["Ge", 0.892, 0.1282, 0.4001], ["Si", 0.6259, 0.8749, 0.3962], ["Ge", 0.887, 0.6189, 0.397], ["Si", 0.0059, 0.2518, 0.353], ["Ge", 0.2516, 0.005, 0.3515], ["Si", 0.0034, 0.75, 0.3527], ["Ge", 0.2471, 0.501, 0.3552], ["Si", 0.5086, 0.2541, 0.3529], ["Ge", 0.7539, 0.0057, 0.3551], ["Si", 0.5049, 0.7519, 0.352], ["Ge", 0.7488, 0.5005, 0.3533], ["Si", 0.1223, 0.125, 0.3088], ["Ge", 0.3778, 0.375, 0.3088], ["Si", 0.1223, 0.625, 0.3088], ["Ge", 0.3778, 0.875, 0.3088], ["Si", 0.6223, 0.125, 0.3088], ["Ge", 0.8778, 0.375, 0.3088], ["Si", 0.6223, 0.625, 0.3088], ["Ge", 0.8778, 0.875, 0.3088], ["Si", 0.0027, 0.0, 0.2647], ["Ge", 0.2472, 0.25, 0.2647], ["Si", 0.0027, 0.5, 0.2647], ["Ge", 0.2472, 0.75, 0.2647], ["Si", 0.5027, 0.0, 0.2647], ["Ge", 0.7472, 0.25, 0.2647], ["Si", 0.5027, 0.5, 0.2647], ["Ge", 0.7472, 0.75, 0.2647], ["Si", 0.1223, 0.375, 0.2206], ["Ge", 0.3778, 0.125, 0.2206], ["Si", 0.1223, 0.875, 0.2206], ["Ge", 0.3778, 0.625, 0.2206], ["Si", 0.6223, 0.375, 0.2206], ["Ge", 0.8778, 0.125, 0.2206], ["Si", 0.6223, 0.875, 0.2206], ["Ge", 0.8778, 0.625, 0.2206], ["Si", 0.0027, 0.25, 0.1764], ["Ge", 0.2472, 0.0, 0.1764], ["Si", 0.0027, 0.75, 0.1764], ["Ge", 0.2472, 0.5, 0.1764], ["Si", 0.5027, 0.25, 0.1764], ["Ge", 0.7472, 0.0, 0.1764], ["Si", 0.5027, 0.75, 0.1764], ["Ge", 0.7472, 0.5, 0.1764], ["Si", 0.1223, 0.125, 0.1323], ["Ge", 0.3778, 0.375, 0.1323], ["Si", 0.1223, 0.625, 0.1323], ["Ge", 0.3778, 0.875, 0.1323], ["Si", 0.6223, 0.125, 0.1323], ["Ge", 0.8778, 0.375, 0.1323], ["Si", 0.6223, 0.625, 0.1323], ["Ge", 0.8778, 0.875, 0.1323], ["Si", 0.0063, 0.9991, 0.0867], ["Ge", 0.2516, 0.2481, 0.0863], ["Si", 0.9992, 0.505, 0.0896], ["Ge", 0.2484, 0.7524, 0.0894], ["Si", 0.5015, 0.0053, 0.0897], ["Ge", 0.7515, 0.2437, 0.087], ["Si", 0.5072, 0.4978, 0.0869], ["Ge", 0.749, 0.748, 0.0859], ["Si", 0.122, 0.3846, 0.0477], ["Ge", 0.39, 0.1271, 0.0414], ["Si", 0.1404, 0.8854, 0.0434], ["Ge", 0.3817, 0.6318, 0.046], ["Si", 0.6319, 0.3734, 0.042], ["Ge", 0.8819, 0.1186, 0.0407], ["Si", 0.6226, 0.8863, 0.0466], ["Ge", 0.8908, 0.6301, 0.0408], ["Si", 0.9946, 0.2722, 0.0053], ["Ge", 0.2831, 0.9913, 0.9928], ["Si", 0.039, 0.7476, 0.0019], ["Ge", 0.2266, 0.5289, 0.0031], ["Si", 0.5334, 0.2285, 0.9969], ["Ge", 0.7319, 0.0052, 0.9937], ["Si", 0.486, 0.7826, 0.0052], ["Ge", 0.7856, 0.4734, 0.9963], ["La", 0.7774, 0.6669, 0.7955], ["O", 0.0457, 0.8332, 0.5883], ["O", 0.4002, 0.7661, 0.6853], ["O", 0.888, 0.0671, 0.5625], ["O", 0.5777, 0.2639, 0.6875], ["O", 0.7851, 0.4533, 0.5826], ["Be", 0.9179, 0.8013, 0.6134], ["O", 0.9766, 0.5848, 0.7883], ["O", 0.9559, 0.7249, 0.6568], ["O", 0.3899, 0.8675, 0.979], ["Be", 0.8814, 0.6414, 0.6877], ["O", 0.9069, 0.5064, 0.6833], ["O", 0.4187, 0.323, 0.6159], ["O", 0.6297, 0.6134, 0.457], ["O", 0.3636, 0.1937, 0.8636], ["O", 0.4967, 0.5909, 0.8921], ["O", 0.3745, 0.8914, 0.4494], ["La", 0.5667, 0.112, 0.7416], ["O", 0.402, 0.5689, 0.6176], ["Be", 0.9153, 0.1502, 0.7401], ["O", 0.4741, 0.2913, 0.9546], ["O", 0.7075, 0.4845, 0.7541], ["O", 0.3132, 0.2684, 0.4887], ["La", 0.4442, 0.4273, 0.6829], ["La", 0.3739, 0.9929, 0.8269], ["O", 0.0213, 0.0409, 0.7377], ["O", 0.8742, 0.854, 0.7794], ["Be", 0.0578, 0.9288, 0.8655], ["O", 0.2069, 0.1208, 0.5666], ["La", 0.0771, 0.1521, 0.8107], ["O", 0.9206, 0.5351, 0.8962], ["Be", 0.3368, 0.9091, 0.6125], ["O", 0.6063, 0.5498, 0.6792], ["O", 0.2659, 0.0612, 0.9444], ["La", 0.3499, 0.3507, 0.8076], ["La", 0.7434, 0.3494, 0.8075], ["O", 0.3425, 0.4386, 0.5499], ["O", 0.779, 0.3154, 0.8855], ["O", 0.0518, 0.7878, 0.8692], ["O", 0.97, 0.2679, 0.7124], ["La", 0.346, 0.6635, 0.5443], ["O", 0.161, 0.9717, 0.8366], ["La", 0.8852, 0.7397, 0.9084], ["O", 0.5363, 0.3926, 0.8438], ["O", 0.788, 0.7718, 0.4896], ["O", 0.6294, 0.1806, 0.8095], ["La", 0.7827, 0.3217, 0.6786], ["O", 0.584, 0.6947, 0.7533], ["Be", 0.7914, 0.4693, 0.8963], ["Be", 0.5785, 0.5124, 0.8626], ["Be", 0.3712, 0.3851, 0.5063], ["O", 0.8866, 0.1857, 0.7916], ["O", 0.8572, 0.933, 0.6298], ["Be", 0.7882, 0.0391, 0.6016], ["O", 0.7832, 0.1133, 0.7207], ["O", 0.2559, 0.4412, 0.8696], ["La", 0.8642, 0.2733, 0.5594], ["O", 0.2269, 0.6458, 0.8173], ["La", 0.8407, 0.9097, 0.7053], ["O", 0.3389, 0.4769, 0.7435], ["La", 0.7154, 0.6019, 0.537], ["La", 0.0886, 0.7903, 0.7888], ["La", 0.0633, 0.024, 0.6099], ["Be", 0.5954, 0.8313, 0.7427], ["La", 0.3672, 0.6903, 0.7585], ["O", 0.3455, 0.1517, 0.7703], ["O", 0.7488, 0.2037, 0.4936], ["Be", 0.0356, 0.247, 0.6698], ["O", 0.8873, 0.3518, 0.9817], ["La", 0.1976, 0.3115, 0.5997], ["O", 0.062, 0.2619, 0.8763], ["Be", 0.6662, 0.5947, 0.7228], ["La", 0.5443, 0.1262, 0.6268], ["La", 0.0889, 0.4732, 0.7303], ["La", 0.5686, 0.7181, 0.6374], ["La", 0.7619, 0.9938, 0.8222], ["O", 0.2921, 0.4794, 0.9549], ["O", 0.068, 0.2161, 0.9658], ["O", 0.5902, 0.9257, 0.7786], ["O", 0.0484, 0.3876, 0.5507], ["La", 0.2449, 0.2675, 0.9203], ["O", 0.0412, 0.5483, 0.4845], ["O", 0.8743, 0.3917, 0.4626], ["O", 0.8546, 0.7071, 0.5776], ["O", 0.1326, 0.6071, 0.5575], ["La", 0.0129, 0.7652, 0.5226], ["O", 0.4526, 0.474, 0.4814], ["Be", 0.4684, 0.9071, 0.6784], ["O", 0.6631, 0.0058, 0.5766], ["O", 0.977, 0.2925, 0.6275], ["La", 0.2361, 0.0424, 0.7147], ["O", 0.6102, 0.8842, 0.6964], ["O", 0.565, 0.7133, 0.9695], ["O", 0.5528, 0.6834, 0.5612], ["O", 0.3146, 0.8695, 0.5656], ["O", 0.4338, 0.0432, 0.6898], ["O", 0.9783, 0.9534, 0.483], ["O", 0.742, 0.8034, 0.8579], ["O", 0.1312, 0.6467, 0.9806], ["La", 0.5756, 0.8287, 0.9017], ["La", 0.912, 0.1782, 0.9149], ["La", 0.9717, 0.5299, 0.6133], ["O", 0.5272, 0.0267, 0.4855], ["La", 0.5653, 0.2098, 0.8855], ["O", 0.397, 0.8145, 0.8651], ["O", 0.974, 0.8239, 0.9662], ["O", 0.2811, 0.8833, 0.7658], ["O", 0.1611, 0.6797, 0.7239], ["O", 0.2162, 0.7646, 0.4895], ["La", 0.5075, 0.5114, 0.9581], ["Be", 0.4075, 0.447, 0.5934], ["Be", 0.0874, 0.5028, 0.5294], ["O", 0.9479, 0.0175, 0.8688], ["O", 0.6345, 0.1359, 0.9769], ["O", 0.1578, 0.4892, 0.6532], ["O", 0.7482, 0.1752, 0.6226], ["O", 0.575, 0.0122, 0.87], ["O", 0.7225, 0.5004, 0.9447], ["O", 0.7152, 0.5341, 0.8565], ["La", 0.7396, 0.9926, 0.5135], ["O", 0.1517, 0.1043, 0.4581], ["O", 0.1355, 0.351, 0.7904], ["La", 0.2808, 0.6605, 0.8847], ["O", 0.2296, 0.9234, 0.6445], ["La", 0.2052, 0.7073, 0.6557], ["O", 0.7821, 0.693, 0.7144], ["La", 0.3026, 0.0191, 0.5169], ["La", 0.062, 0.4732, 0.8466], ["O", 0.156, 0.1828, 0.6612], ["O", 0.7506, 0.9442, 0.9431], ["O", 0.4692, 0.914, 0.6263]]}, "structure_after_r2scan": {"lattice_angstrom": [[11.106, 0.0, 0.0], [0.0, 11.106, 0.0], [0.0, 0.0, 31.472]], "sites_fractional": [["Si", 0.0298, 0.0131, 0.4421], ["Ge", 0.2385, 0.2287, 0.4377], ["Si", 0.972, 0.4752, 0.4449], ["Ge", 0.2565, 0.77, 0.4346], ["Si", 0.4767, 0.9755, 0.4397], ["Ge", 0.767, 0.2632, 0.4426], ["Si", 0.5174, 0.5145, 0.4393], ["Ge", 0.7327, 0.7266, 0.4372], ["Si", 0.114, 0.3722, 0.4002], ["Ge", 0.3829, 0.1211, 0.3946], ["Si", 0.1173, 0.8784, 0.393], ["Ge", 0.3795, 0.624, 0.3966], ["Si", 0.6211, 0.3699, 0.3985], ["Ge", 0.8869, 0.1257, 0.3997], ["Si", 0.6191, 0.8724, 0.3971], ["Ge", 0.8821, 0.6174, 0.3968], ["Si", 0.0024, 0.2491, 0.3527], ["Ge", 0.2478, 0.0008, 0.351], ["Si", 0.9998, 0.7473, 0.3521], ["Ge", 0.2437, 0.4974, 0.3548], ["Si", 0.5037, 0.2498, 0.3524], ["Ge", 0.7499, 0.0017, 0.355], ["Si", 0.5011, 0.749, 0.3519], ["Ge", 0.7453, 0.4967, 0.3531], ["Si", 0.1223, 0.125, 0.3088], ["Ge", 0.3778, 0.375, 0.3088], ["Si", 0.1223, 0.625, 0.3088], ["Ge", 0.3778, 0.875, 0.3088], ["Si", 0.6223, 0.125, 0.3088], ["Ge", 0.8778, 0.375, 0.3088], ["Si", 0.6223, 0.625, 0.3088], ["Ge", 0.8778, 0.875, 0.3088], ["Si", 0.0027, 0.0, 0.2647], ["Ge", 0.2472, 0.25, 0.2647], ["Si", 0.0027, 0.5, 0.2647], ["Ge", 0.2472, 0.75, 0.2647], ["Si", 0.5027, 0.0, 0.2647], ["Ge", 0.7472, 0.25, 0.2647], ["Si", 0.5027, 0.5, 0.2647], ["Ge", 0.7472, 0.75, 0.2647], ["Si", 0.1223, 0.375, 0.2206], ["Ge", 0.3778, 0.125, 0.2206], ["Si", 0.1223, 0.875, 0.2206], ["Ge", 0.3778, 0.625, 0.2206], ["Si", 0.6223, 0.375, 0.2206], ["Ge", 0.8778, 0.125, 0.2206], ["Si", 0.6223, 0.875, 0.2206], ["Ge", 0.8778, 0.625, 0.2206], ["Si", 0.0027, 0.25, 0.1764], ["Ge", 0.2472, 0.0, 0.1764], ["Si", 0.0027, 0.75, 0.1764], ["Ge", 0.2472, 0.5, 0.1764], ["Si", 0.5027, 0.25, 0.1764], ["Ge", 0.7472, 0.0, 0.1764], ["Si", 0.5027, 0.75, 0.1764], ["Ge", 0.7472, 0.5, 0.1764], ["Si", 0.1223, 0.125, 0.1323], ["Ge", 0.3778, 0.375, 0.1323], ["Si", 0.1223, 0.625, 0.1323], ["Ge", 0.3778, 0.875, 0.1323], ["Si", 0.6223, 0.125, 0.1323], ["Ge", 0.8778, 0.375, 0.1323], ["Si", 0.6223, 0.625, 0.1323], ["Ge", 0.8778, 0.875, 0.1323], ["Si", 0.0035, 0.9997, 0.0872], ["Ge", 0.2481, 0.2501, 0.0874], ["Si", 0.9976, 0.5043, 0.0898], ["Ge", 0.2443, 0.7545, 0.0892], ["Si", 0.5011, 0.0049, 0.0897], ["Ge", 0.7476, 0.2465, 0.0878], ["Si", 0.5023, 0.5007, 0.0878], ["Ge", 0.7481, 0.7481, 0.0866], ["Si", 0.1174, 0.3813, 0.0473], ["Ge", 0.3798, 0.1248, 0.0434], ["Si", 0.1288, 0.8807, 0.0425], ["Ge", 0.3755, 0.6303, 0.0462], ["Si", 0.6209, 0.3728, 0.0435], ["Ge", 0.8765, 0.1198, 0.0429], ["Si", 0.6212, 0.8825, 0.0463], ["Ge", 0.8818, 0.6248, 0.0415], ["Si", 0.9853, 0.2698, 0.0056], ["Ge", 0.2754, 0.986, 0.9953], ["Si", 0.024, 0.7409, 0.0016], ["Ge", 0.2205, 0.5269, 0.0034], ["Si", 0.5182, 0.2294, 0.9994], ["Ge", 0.7263, 0.0131, 0.9959], ["Si", 0.4823, 0.7782, 0.0059], ["Ge", 0.7732, 0.4694, 0.9978], ["La", 0.754, 0.6572, 0.7936], ["O", 0.0174, 0.8263, 0.5899], ["O", 0.3701, 0.7504, 0.6811], ["O", 0.8644, 0.0586, 0.5626], ["O", 0.5477, 0.2474, 0.6877], ["O", 0.7604, 0.446, 0.5805], ["Be", 0.8903, 0.7965, 0.6141], ["O", 0.9486, 0.566, 0.7877], ["O", 0.9273, 0.7191, 0.6573], ["O", 0.3863, 0.8665, 0.9817], ["Be", 0.8556, 0.6348, 0.6879], ["O", 0.8821, 0.4997, 0.6828], ["O", 0.3978, 0.3124, 0.6134], ["O", 0.6249, 0.6078, 0.4552], ["O", 0.3421, 0.179, 0.8636], ["O", 0.4866, 0.5795, 0.8907], ["O", 0.3628, 0.8867, 0.4516], ["La", 0.546, 0.0884, 0.7395], ["O", 0.3827, 0.5575, 0.6145], ["Be", 0.8912, 0.1422, 0.7387], ["O", 0.4603, 0.2851, 0.956], ["O", 0.6857, 0.4623, 0.7505], ["O", 0.3055, 0.262, 0.4871], ["La", 0.4248, 0.4176, 0.6804], ["La", 0.343, 0.9801, 0.8278], ["O", 0.9932, 0.0301, 0.7346], ["O", 0.8694, 0.8348, 0.782], ["Be", 0.0333, 0.9055, 0.8652], ["O", 0.1902, 0.1149, 0.5684], ["La", 0.0549, 0.1336, 0.8103], ["O", 0.9085, 0.5051, 0.8967], ["Be", 0.3026, 0.9007, 0.6098], ["O", 0.5943, 0.5318, 0.6749], ["O", 0.2546, 0.0546, 0.9472], ["La", 0.3292, 0.333, 0.805], ["La", 0.7205, 0.3321, 0.8052], ["O", 0.3229, 0.431, 0.5471], ["O", 0.7558, 0.2957, 0.887], ["O", 0.0308, 0.7637, 0.8695], ["O", 0.943, 0.2614, 0.7125], ["La", 0.3293, 0.6541, 0.5419], ["O", 0.138, 0.9502, 0.8374], ["La", 0.8653, 0.7052, 0.9073], ["O", 0.5182, 0.3782, 0.8429], ["O", 0.7818, 0.7664, 0.489], ["O", 0.6043, 0.1607, 0.8079], ["La", 0.7544, 0.3133, 0.678], ["O", 0.5543, 0.6695, 0.7492], ["Be", 0.7775, 0.4439, 0.8954], ["Be", 0.5653, 0.4967, 0.8612], ["Be", 0.3603, 0.3798, 0.5044], ["O", 0.8647, 0.1708, 0.7913], ["O", 0.8317, 0.9286, 0.6312], ["Be", 0.7628, 0.0318, 0.6017], ["O", 0.758, 0.1078, 0.7194], ["O", 0.2372, 0.4248, 0.8694], ["La", 0.8419, 0.2655, 0.5592], ["O", 0.2054, 0.6199, 0.8151], ["La", 0.8191, 0.9033, 0.7067], ["O", 0.3152, 0.4583, 0.7408], ["La", 0.6981, 0.5971, 0.5353], ["La", 0.0687, 0.7704, 0.7879], ["La", 0.0369, 0.0194, 0.6108], ["Be", 0.5892, 0.7998, 0.7338], ["La", 0.3416, 0.6752, 0.7538], ["O", 0.3208, 0.1341, 0.7707], ["O", 0.7372, 0.1961, 0.4918], ["Be", 0.0091, 0.237, 0.6702], ["O", 0.8754, 0.3497, 0.985], ["La", 0.1738, 0.3087, 0.6019], ["O", 0.0469, 0.2423, 0.8752], ["Be", 0.6443, 0.574, 0.7202], ["La", 0.5166, 0.1155, 0.6249], ["La", 0.067, 0.4592, 0.7278], ["La", 0.5462, 0.7055, 0.6338], ["La", 0.747, 0.9777, 0.8218], ["O", 0.2814, 0.4777, 0.9547], ["O", 0.0525, 0.2108, 0.9657], ["O", 0.6256, 0.8955, 0.7676], ["O", 0.0251, 0.3842, 0.5527], ["La", 0.2259, 0.26, 0.9192], ["O", 0.0249, 0.5419, 0.4865], ["O", 0.8629, 0.3875, 0.4614], ["O", 0.8269, 0.7012, 0.5787], ["O", 0.1141, 0.6018, 0.5601], ["La", 0.0036, 0.7609, 0.5235], ["O", 0.4489, 0.4676, 0.4813], ["Be", 0.4383, 0.8905, 0.6735], ["O", 0.6407, 0.9939, 0.5759], ["O", 0.9506, 0.2772, 0.6275], ["La", 0.2129, 0.0288, 0.7137], ["O", 0.58, 0.8611, 0.6889], ["O", 0.5575, 0.7087, 0.9693], ["O", 0.5324, 0.6807, 0.5574], ["O", 0.2755, 0.8597, 0.5631], ["O", 0.4091, 0.0248, 0.6884], ["O", 0.9764, 0.9482, 0.4833], ["O", 0.7215, 0.785, 0.8595], ["O", 0.1237, 0.6442, 0.9824], ["La", 0.5509, 0.8125, 0.8992], ["La", 0.894, 0.156, 0.9155], ["La", 0.9395, 0.5248, 0.6129], ["O", 0.5154, 0.0242, 0.4858], ["La", 0.5455, 0.1932, 0.8842], ["O", 0.3752, 0.7962, 0.8635], ["O", 0.9499, 0.8034, 0.9648], ["O", 0.2637, 0.8699, 0.7657], ["O", 0.1355, 0.6663, 0.7213], ["O", 0.2014, 0.7412, 0.4856], ["La", 0.4978, 0.5044, 0.956], ["Be", 0.3876, 0.436, 0.5903], ["Be", 0.0699, 0.4975, 0.5316], ["O", 0.9282, 0.999, 0.8678], ["O", 0.6228, 0.1378, 0.9837], ["O", 0.1334, 0.4751, 0.6524], ["O", 0.7189, 0.1675, 0.621], ["O", 0.5501, 0.9942, 0.8681], ["O", 0.7141, 0.496, 0.9458], ["O", 0.7036, 0.5145, 0.856], ["La", 0.7223, 0.9824, 0.514], ["O", 0.144, 0.1009, 0.4574], ["O", 0.1163, 0.331, 0.7886], ["La", 0.259, 0.6395, 0.8824], ["O", 0.2007, 0.9147, 0.6441], ["La", 0.1756, 0.6966, 0.6514], ["O", 0.7549, 0.6841, 0.7155], ["La", 0.2888, 0.022, 0.5187], ["La", 0.0415, 0.4527, 0.8435], ["O", 0.1321, 0.1767, 0.6629], ["O", 0.7559, 0.9805, 0.943], ["O", 0.4358, 0.9028, 0.6219]]}, "definitions": "The barrier for holes is the channel's valence edge less the insulator's, and that for electrons is the insulator's conduction edge less the channel's. By our own rule, the glass's valence edge passes over one filled level for every 20 anions, which in oxides usually puts it 0.2 to 0.7 eV under the highest, and with nitrogen can put it further. Its conduction edge passes over up to as many empty levels that are spread over fewer than ten atoms.", "run_times": ["r²SCAN and HSE06 on the channel's crystal in our DFT code (8 atoms): 40 s on 16 vCPUs (AMD EPYC).", "melt, quench and vibrations of the glass with PET-MAD, 6 runs (101 atoms): 2,463 to 2,629 s each on 4 vCPUs (AMD EPYC).", "r²SCAN relaxation of the glass in our DFT code, 6 runs (101 atoms): 337 to 591 s each on 16 vCPUs (AMD EPYC, Intel Xeon).", "levels of the glass in our DFT code, once with HSE06 and twice with dielectric-dependent PBE0, 6 runs (101 atoms): 236 to 787 s each on 16 vCPUs (AMD EPYC, Intel Xeon).", "melt and quench of the insulator on the channel with PET-MAD, 10 runs (219 atoms): 1,237 to 3,216 s each on 16 vCPUs (AMD EPYC).", "r²SCAN relaxation of the stack in our DFT code, 10 runs (219 atoms): 175 to 739 s each on 16 vCPUs (AMD EPYC, Intel Xeon)."]}